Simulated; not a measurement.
{"formula": "La3Mg4Ga4", "space_group": "Immm", "property": "optical response and colour of a metal", "method": {"name": "r²SCAN", "program": "dft", "known_error": "In our tests on 21 metals, its reflectance near 633 nm missed the measured one by 4 percentage points in the median, but by 19 to 28 in copper, TiN and AuAl₂, and in an earlier test by 38 in VN."}, "notes": ["The spectrum is that of independent particles, without local fields or spin–orbit coupling. The free electrons' damping isn't calculated, but taken as 0.1 eV. The transitions between bands are smeared by 0.1 eV, and their lifetimes, which would smooth peaks and dips, are left out.", "A reflectance is a flat surface's at normal incidence, and the colour is that of its mirror reflection in daylight. They and ε are means over polarisations. The film is free-standing and has that mean ε, and the sunlight is AM1.5G. The sphere is far smaller than the wavelength, and a value for a range is a mean over photon energy.", "r²SCAN misplaces the f levels of La, so the transitions from or to them are unreliable.", "The lowest plasmon is taken as the first energy at which ε₁ rises through zero with an ε₂ under 2, or under 5 if that zero is sharp. The strongest peak of energy loss can lie far higher. Over 8 eV ε₁ often grazes zero, so the plasmon can be many eV wide, and another zero could have counted. Its energy hasn't been tested against measurement."], "structure": {"cell": {"a": 4.645, "b": 7.434, "c": 15.411}, "sites": [["La", "2a", 0, 0, 0], ["La", "4j", 0.5, 0, 0.3783], ["Mg", "8l", 0, 0.3047, 0.3284], ["Ga", "4h", 0, 0.1802, 0.5], ["Ga", "4i", 0, 0, 0.2177]], "relaxed_in": "r²SCAN", "starting_structure": "a calculated one from the Alexandria database"}, "values": {"unscreened_plasma_energy_of_free_electrons_eV": 2.4, "least_unscreened_plasma_energy_over_polarisations_eV": 1.58, "polarisation_of_plasmon_and_onset": "along a", "lowest_plasmon_eV": 12.4, "interband_onset_eV": null, "reflectance_percent": {"450 nm": 65, "550 nm": 61, "633 nm": 59, "650 nm": 59}, "permittivity_at_633_nm": {"ε1": 1.6, "ε2": 30}, "interband_ε2": {"0.5 eV": 33, "0.75 eV": 26, "1 eV": 31, "1.25 eV": 24, "1.5 eV": 28, "2 eV": 29, "3 eV": 9.6, "5 eV": 6.5}, "colour_CIELAB": {"L*": 82, "a*": 0, "b*": -3, "C*": 3}, "sunlight_absorbed_by_an_opaque_piece_percent": 42, "daylight_through_a_10_nm_film_percent": 15, "width_of_hyperbolic_range_eV": 0.0, "absorption_of_a_small_sphere_in_water_um2_per_um3": {"400 to 700 nm": 14, "700 to 1350 nm": 3.9}, "mean_interband_ε2_from_800_to_2500_nm": 28}, "ground_state": {"method": "r²SCAN", "program": "dft", "energy_above_hull_meV_per_atom": 8, "magnetic_order": "none"}, "notes_on_the_results": {"notes": ["The free electrons' plasma energy is 2.40 eV (3.0 along a, 1.6 along b and 2.4 along c). The plasmon is given for light polarised along a, where the crystal conducts best. That polarisation's ε₁ first rises through zero at 0.70 eV, but with an ε₂ of 31 that is too damped to count as a plasmon. The lowest zero that is sharp, or has little loss, is the plasmon at 12.40 eV.", "Up to 8 eV, the mean ε₂ of the transitions between bands has local peaks of 32 at 1.8 eV and 10 at 4.0 eV. For light polarised along a, the ε₂ of the transitions between bands is already over 1 at 0.3 eV, the lowest energy that is looked at, so no onset is given. A clear window, in which it stays under 1 just above the plasmon, is looked for only where the plasmon lies under 5 eV.", "At 633 nm, by axis, ε is 1.4 + 26i along a, 4.8 + 33i along b and −1.4 + 32i along c. Depending on the polarisation, it reflects 57% along a, 59% along b and 62% along c, a contrast of 5 points.", "The absorption of a small sphere of it in water has no strong, clear peak between 0.5 and 5 eV, but rises to 79 μm² per μm³ by 5 eV. The sphere's plasmon needs ε₁ near −3.5 and a small ε₂.", "From 3.51 eV to 3.93 eV, ε₁ is negative for one polarisation and positive for another, and that is the widest of several such stretches. But to count as hyperbolic it has to be larger in size than ε₂ in both, and no such range is 0.05 eV wide. Within that stretch it comes nearest at 3.76 eV, where ε is 2.0 + 10i along a, −3.8 + 7.0i along b and 0.06 + 10i along c."]}, "run_times": {"this_property": ["r²SCAN single point with independent-particle optics (11 atoms, 240 k-points, 111 empty bands, k·p interpolation between the k-points): 62 min on 4 vCPUs (AMD EPYC)."]}}